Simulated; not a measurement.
{"formula": "CuV4S8", "space_group": "F-43m", "property": "magnetic ground state among collinear orders", "method": {"name": "r²SCAN", "program": "dft", "known_error": "On metals of V to Ni other than oxides and halides in our tests, it told rightly whether a magnet has a net moment or is an antiferromagnet in 82 of 96, made strong magnets' net moments 14% too large on average, and gave moments to 13 of 22 that have no magnetic order. Its competing phases and elements may have used any of our builds. Put on one zero, their energies agreed within 0.13 meV per atom in nine of ten, but about one magnetic run in fifty ended in another state."}, "notes": ["The moments are spins alone, and a site's is that within a sphere whose radius is about 0.4 of its atom's shortest bond.", "A label such as S1 counts that element's sites, in the structure's order.", "The polarisation is averaged over about 0.1 eV.", "Moments that are too large can reverse the polarisation's sign, as they do in iron.", "In our tests r²SCAN made most magnetic metals' net moments too large, a few by over half. A weak moment can be several times too large, and even a large one may not be real.", "Without a U, r²SCAN can turn an insulating sulfide or selenide with moments into a metal, as r²SCAN did GaV₄S₈ in our tests, though most such metals had no gap in HSE06 either."], "caution": "Some of these results are doubtful; see the notes after them.", "structure": {"cell": {"a": 9.677}, "sites": [["Cu", "4a", 0, 0, 0], ["V", "16e", 0.3873, 0.3873, 0.3873], ["S", "16e", 0.1338, 0.1338, 0.1338], ["S", "16e", 0.6264, 0.6264, 0.6264]], "relaxed_in": "r²SCAN", "starting_structure": "a calculated one from the Alexandria database"}, "values": {"magnetic_order": "ferromagnetic", "kind_of_order_is_decided_in_this_method": true, "net_moment_μB_per_formula_unit": 5.17, "magnetisation_T": 0.27, "site_moments_μB": {"Cu": -0.18, "V": 1.3, "S1": -0.1, "S2": -0.1}, "spin_polarisation_at_fermi_level_percent": 81, "list_of_orders": [{"order": "parallel spins", "energy_meV_per_magnetic_atom": 0}, {"order": "spins opposed in none of the V–V pairs at 3.09 Å, 2/3 at 3.76 Å and 2/3 at 5.94 Å", "energy_meV_per_magnetic_atom": 7.0}, {"order": "spins opposed in 2/3 of the V–V pairs at 3.09 Å, 2/3 at 3.76 Å and 2/3 at 5.94 Å (0.8 to 1.3 μB on V)", "energy_meV_per_magnetic_atom": 151}, {"order": "spins opposed in 2/3 of the V–V pairs at 3.09 Å, 2/3 at 3.76 Å and 1/3 at 5.94 Å", "energy_meV_per_magnetic_atom": 162}]}, "ground_state": {"method": "r²SCAN", "program": "dft", "energy_above_hull_meV_per_atom": 6}, "notes_on_the_results": {"notes": ["By their coarse meshes of k-points, the list's energies can be several meV off.", "This is the lowest state found from 14 collinear starts. The list's distances and energies, per V, are from rougher runs with fewer k-points, on the structure relaxed from parallel spins. With the two compared states relaxed and with the full k-points, the best other state lies 5.3 meV per V higher. The list leaves out further states, from +162 up.", "It isn't a half-metal: the majority spin has a gap of 0.40 eV, but the Fermi level lies 0.19 eV below it."]}}